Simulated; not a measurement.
{"formula": "ScVO4", "space_group": "I4_1/amd", "property": "point defect", "of": {"defect": "Mo on V's site"}, "method": {"name": "r²SCAN supercell at one k-point, searched from several starting structures in PBEsol, relaxed in VASP, given its energies by single points in our DFT code, corrected for its size, and set against HSE06's band edges, with VASP's changes of energy in a larger supercell of 192 atoms", "program": "VASP 6.6.1 for the supercells' structures, with our DFT code for their energies, our DFT code for the band edges and the permittivity, and pydefect 0.10.1 for the correction", "known_error": "Twenty donors' levels were 0.15 eV from measured ones on average, but the seven deeper than 0.1 eV were 0.4 off and the worst 1.4; formation energies were 0.5 eV off for Schottky and Frenkel pairs, nearly all in halides, and a like calculation of neutral oxygen vacancies was 0.8 eV off; those tests had no larger supercell. All those tests but the oxygen vacancies' had VASP's energies for the supercells, and not our DFT code's. The cells weren't relaxed again in our DFT code, which would usually change the energies only slightly. A capture's relaxation and emission peak are more sensitive to that."}, "notes": ["Charges from +1 to −1 were calculated, in a supercell of 72 atoms whose images lie 9.6 Å apart. There, at one mean-value k-point, away from Γ, VASP relaxed seven defect structures with PBEsol, and then, with r²SCAN, the best at each charge that the defect held. A relaxation stops, often at its first step in the second functional, once it is predicted to gain under 4 meV more in the first or 8 meV in the second, and that gain is counted. One that runs out of steps may have up to 50 meV left. The size correction (after Kumagai and Oba) uses a static permittivity of 13 to 28 by axis.", "Only the nearest neighbours are listed, so longer bonds may be left out. In such a compound of V, HSE06's gap may be too wide as well as too narrow, and the levels' depths err with it. The edges' error also passes into the formation energies of charged states, and of those with a shallow or localised carrier.", "The remaining notes are on the crystal's structure and ground state.", "In our tests on thirteen oxides of pentavalent V, the gap in r²SCAN was from 13% narrower than the measured one to 30% wider, and more often wider."], "caution": "Some of these results are doubtful; see the notes after them.", "values": {"host_band_gap_eV": 4.16, "stable_charges": [1, 0], "further_charges_may_be_stable": true, "transition_levels": [{"charges": "+1/0", "above_valence_band_eV": 3.62, "below_conduction_band_eV": 0.55, "kind": "electron localised at the defect"}], "formation_energy_with_fermi_level_at_valence_band_top_eV": {"+1": -2.61, "0": 1.0}, "formation_energy_with_fermi_level_in_mid_gap_eV": -0.53, "growth_for_these_energies": {"favours_the_defect": "most", "chemical_potentials_from_elements_at_0_K_eV": {"Mo": -1.62, "V": -3.3}, "in_equilibrium_with": ["solid Sc₂O₃ from the Materials Project", "solid MoO₂ from the Materials Project", "solid Sc₂Mo₃O₁₂ from the Materials Project"]}, "unpaired_electrons": {"+1": 0, "0": 1}, "capture_of_a_carrier": {"charge_before": 0, "captures": "hole", "zero_phonon_line_eV": 3.62, "relaxation_energy_eV": 1.05, "mean_phonon_energy_meV": 81, "huang_rhys_factor": 12.9, "classical_barrier_to_nonradiative_capture_eV": 1.58, "emission_peak_if_radiative_eV": 2.57, "emission_width_at_300_K_eV": 0.72}}, "structure": {"origin_choice": 2, "cell": {"a": 6.781, "c": 6.116}, "sites": [["Sc", "4a", 0, 0.75, 0.125], ["V", "4b", 0, 0.25, 0.375], ["O", "16h", 0, 0.0571, 0.197]], "relaxed_in": "r²SCAN", "starting_structure": "a measured one from the Crystallography Open Database"}, "ground_state": {"method": "r²SCAN", "program": "our DFT code", "energy_above_hull_meV_per_atom": 0, "magnetic_order": "none"}, "notes_on_the_results": {"notes": ["Aligned by the mean electrostatic potential, HSE06's valence-band top lies 0.65 eV below r²SCAN's, and its conduction-band bottom 0.53 eV above r²SCAN's, whose gap is 2.99 eV with the supercell's settings. Unless it is said below, a deep level stays put while those edges move, so its depth changes by that edge's shift.", "The formation energies and levels are from single points in our DFT code with r²SCAN, at the same k-point, on the structures that VASP relaxed: the perfect cell's and the defect's at a charge of +1, and also as the trapped electron distorts it. The elements' energies are our DFT code's too, as the chemical potentials are. The structures, the spins, the orbitals that decide which states count, the changes in the larger supercell and the relaxation that follows a capture are VASP's. So are r²SCAN's own gap and band edges above, and the energy by which the perfect crystal traps a carrier, which therefore compares only roughly with the energies here.", "With r²SCAN, VASP also relaxed the states that are stable or nearly so in a larger supercell, of 192 atoms whose images lie 13.6 Å apart, and corrected them likewise. That changed their energies by +0.03 eV at +1 and −0.05 eV at 0 with the electron trapped. The results include those changes, while the structures, the relaxation that follows a capture and any other state's energy are the first cell's. Counting from the valence-band top, the first cell alone gave (+1/0) at 3.69 eV.", "At the level (+1/0) the electron is localised on a single Mo (one with 4 O neighbours). Its energy is taken from the orbital that it fills, in the distorted cell with that orbital empty, since r²SCAN would spread it out, and moves with the conduction-band bottom from r²SCAN to HSE06. It isn't known whether the defect can turn negative, since no starting structure put a second electron into the first one's distortion.", "At a charge of +1, it has 4 O at 1.75 Å, where V had 4 O at 1.70 Å. At a charge of 0 the defect has the localised electron. 66% of its orbital is on one Mo, with 25% in all on four O nearby. The Mo's 4 bonds to O, of 1.75 Å, lengthen by 0.06 Å.", "At a charge of 0 the defect can capture a hole from the valence-band top, which frees 3.62 eV. The atoms then move, by 1.9 amu^½ Å in mass-weighted distance, and give 1.05 eV to phonons, so the emission peaks at 2.57 eV. Of that relaxation, 0.34 eV is the correction for the cell's size, mostly for the ions' polarisation beyond it. The motion and its forces are only those within the cell. By the forces that set off that motion, the phonons' mean energy is 81 meV, and so the Huang–Rhys factor is 13. That makes the band 0.69 eV wide at half its height in the cold, and 0.72 eV at 300 K. The two states' parabolas cross 1.6 eV up, which is the classical barrier to capture without light. Any error in HSE06's gap passes into these energies. Stiff modes rule the phonons' mean energy, so the Huang–Rhys factor is a lower bound. In our tests in GaN, this method's emission peaks were 0.15 to 0.9 eV too low.", "Where Mo has a partly filled d or f shell, its levels are less sure, since r²SCAN misplaces such a shell. At a charge of −1 the extra electrons spread widely from each of the search's usual starting structures that settled in PBEsol, whose conduction band lies too low. So three distorted starting structures were relaxed again at a k-point where that band lies 0.33 eV higher. None gave a settled structure with those electrons localised in the gap. A DX centre isn't ruled out.", "By this method an electron also traps itself in the perfect crystal, by 0.17 eV, so no more than the rest of its depth binds it to the defect.", "O₂ is taken as no richer than at 1000 K and 1 bar, and all else is at 0 K. With the Fermi level less than 2.61 eV above the valence-band top its energy is below zero, so it would form until it had pushed the Fermi level back."]}, "run_times": {"this_property": ["Our DFT code, r²SCAN single point, 4 runs: from 4 s (12 atoms, 4×4×4 k-mesh) to 62 s (72 atoms, 1 k-point, charged cell) on 4 vCPUs (Intel Xeon), summing to 2.6 min.", "Our DFT code, HSE06 single point (12 atoms, 32 k-points): 7 s on 16 vCPUs (AMD EPYC).", "Our DFT code, r²SCAN single point with band energies, 2 runs (12 atoms, 5×5×5 k-mesh): 4 s (bands at 4 k-points) and 27 s (bands at 16 k-points) on 4 vCPUs (Intel Xeon).", "Our DFT code, r²SCAN DFPT Γ-point phonons, permittivity and Born charges with their ground state (12 atoms, 4×4×4 k-mesh, further k-points of its own for the field's response): 4 s on one H100 GPU.", "pydefect, finite-size charge corrections, 15 runs: 2 to 4 s each on 4 vCPUs, summing to 38 s.", "Its runs, timed or not, include those on the perfect crystal, and any on an element, but not those behind its hull of competing phases."]}}